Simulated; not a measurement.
{"property": "formation energy and charge levels of a defect in a 2D semiconductor or insulator", "host": "monolayer MoTe₂ (2H)", "formula": "MoTe2", "defect": "an adatom of Sc", "symbol": "Sc_ad", "series": ["Adatoms on monolayer MoTe₂, with what is put in changing", "Monolayers with Sc as an adatom, with the host changing"], "method": "Plane-wave PAW DFT in our DFT code, on a free-standing monolayer that repeats only in its plane, with no symmetry and no vibrations. r²SCAN+rVV10 made 104 rough relaxations in a cell of 36 sites at one k-point, from different sites, remade bonds, random moves and net spins, and from the lowest neutral shapes among 120 relaxations in the learned potential PET-MAD and in another. r²SCAN+rVV10 relaxed the lowest few at each charge in the main cell of 108 sites at Γ, and HSE06, which has no dispersion here, relaxed the lowest few of those, and each charge's shape at the next. r²SCAN+rVV10 also tried HSE06's lowest. rev-vdW-DF2 relaxed only r²SCAN+rVV10's lowest, or failing that HSE06's. Each of these three functionals has its own lattice, which is held. Forces were brought under 0.025 eV/Å. The charges from −2 to +2 were tried. The screened hybrid is a single point on HSE06's structure. It is r²SCAN with a share of exact exchange that follows the sheet's calculated screening, from 5% at short range to 100% at long range. Spin–orbit coupling is only in the values that name it, which are single points with any moment along the normal. Each listed charge's lowest state in the main cell was tested by our DFT code's search for lower electronic states. A charged cell is corrected to a lone defect by our own form of the dielectric-slab correction (after Komsa and others, Phys. Rev. X 4, 031044), with r²SCAN+rVV10's static polarisabilities and the far atoms' potentials.", "lab_check_and_known_error": "This kind missed its lab check for levels, sites and ionisation energies, and passed it for the type of doping. The levels were measured by tunnelling in Mo and W dichalcogenides on substrates, while these sheets are free, and are themselves uncertain by 0.1 to 0.35 eV. With spin–orbit shifts added, HSE06's one-electron levels missed 21 measured depths by 0.30 eV on average (14% of the gap, against a mark of 10%), mostly by being shallower, and ordered 87% of clearly different pairs rightly. Its charge transition levels missed 12 by 0.29 eV (15%), the screened hybrid's by 0.27 (14%), and both ordered only 55% rightly. HSE06 had the measured type of doping in 24 of 26 cases, and the site, shape or spin in 10 of 14, some of them measured on thicker crystals, and two hosts' ionisation energies missed by 3% on average. Before doubtful measurements were set aside those were 25 of 29, 10 of 15 and, for three hosts, 6%. No formation energy was checked against a measurement. In r²SCAN+rVV10, and mostly in Mo and W dichalcogenides, a cell about twice as large moved formation energies and levels by 0.02 eV on average (under 1% of the mean energy or gap), though a shallow carrier's can move by 0.2. In that functional VASP repeated 49 formation energies to 0.02 eV on average (0.7% of their mean size), and 99 levels to under 0.01 eV (0.3% of the gap). In 59 cases from across this kind, a search with three times the starts found an HSE06 state that was over 0.1 eV lower (4% of a typical gap) at 10 of 195 charges, by up to 0.85 eV, though at none in a Mo or W dichalcogenide.", "definitions": "A defect counts as named while its guests stay near their sites and no other atom leaves its own by most of a bond. Other defects of the same atoms, such as swaps, weren't searched in full. Charge transition levels are thermodynamic, between the lowest shapes and spins found at each charge, and include the weakly screened energy of charging a sheet in vacuum. Of the band gaps, only the screened hybrid's and G₀W₀'s have that energy too, so a level just beyond another method's edge (a negative depth) can be inside a free sheet's gap. The screened hybrid's depths can be a few tenths of an eV too large, as its gap is mostly wider than G₀W₀'s and lacks spin–orbit coupling. A substrate or a dielectric would narrow the gap, and make donors and acceptors shallower. A carrier spreads over the cell if its mean weight on the outer half of the atoms is over 60% of that on all. A charge that is only such a carrier isn't counted, and a method that doesn't hold a charge has no value for its levels. A defect that is positive at mid-gap acts as a donor, and one that is negative as an acceptor, while a neutral one may still be a deep trap. There two charges are given where a level lies within 0.1 eV, and a neutral defect's spread carrier counts as given up. The screening length is 2π times the in-plane polarisability. One-electron levels are Kohn–Sham eigenvalues above that method's valence band, aligned by the far atoms with no charge correction. They're among the ten bands on either side of the last filled one, less those that spread over the cell. Without spin or spin–orbit coupling each holds two electrons. HSE06's solid reservoirs have r²SCAN+rVV10's cells, which are scaled to its own minimum unless they hold layers, chains or molecules. In a limit that is rich in one of the host's elements, the monolayer sets the other's, and no further compound is considered. A method in which the monolayer is unstable against its elements has no such limits. Heights count from the bent sheet, and nearest atoms are in Å from the defect's middle, with z along the normal. Moments are Hirshfeld's. A small v is a vacancy.", "notes": ["In HSE06 and r²SCAN+rVV10 neutral Sc_ad is metastable, since the same atoms are lower as another defect, which is described at the end. No barrier between them was calculated, and no other neutral value is of that form.", "Sc_ad(0) is counted, in r²SCAN+rVV10 and the runs that start from it, with a net spin of 3 μB and another shape. There: One Sc lies 1.89 Å beyond the sheet's outer plane of atoms, in line with a site of Mo along the normal, with 3 Te at 2.83 Å and 1 Mo at 3.65 Å.", "Sc_ad(0) has another spin within 0.05 eV in HSE06, so its spin is undecided.", "Sc_ad(0) has opposed moments in HSE06, which favours them, so it may be a broken-symmetry stand-in for the true spin state. Its largest moment is 0.9 μB there, and 1.4 in r²SCAN+rVV10.", "Sc_ad(-1) is counted, in r²SCAN+rVV10 and the runs that start from it, with a net spin of 4 μB.", "Sc_ad(-1) has another spin within 0.05 eV in HSE06, so its spin is undecided.", "Sc_ad(-1) has opposed moments in HSE06, which favours them, so it may be a broken-symmetry stand-in for the true spin state. Its largest moment is 1.5 μB there, and 1.4 in r²SCAN+rVV10.", "In HSE06 the level to the charge -2 lies well inside the conduction band, and isn't listed.", "In HSE06 the charge -1 is stable over less than 0.15 eV, which is within the method's error."], "host_values": {"lattice_constants_Å": {"HSE06": [3.512], "r²SCAN+rVV10": [3.54], "rev-vdW-DF2": [3.538]}, "bonds_in_HSE06_Å": {"Mo–Te": [2.7]}, "band_gap_eV": {"HSE06": 1.57, "screened hybrid": 1.9, "r²SCAN+rVV10": 1.17, "rev-vdW-DF2": 1.11, "r²SCAN+rVV10 with spin–orbit coupling": 1.04, "G₀W₀ from r²SCAN, on HSE06's structure": 1.67}, "valence_band_from_the_vacuum_eV": {"HSE06": -5.22, "screened hybrid": -5.4, "r²SCAN+rVV10": -5.08, "rev-vdW-DF2": -5.08, "r²SCAN+rVV10 with spin–orbit coupling": -4.95}, "static_screening_length_in_r²SCAN+rVV10_Å": 67.6, "carriers_trapped_by_the_perfect_sheet": {"about": "In the same cells and methods, the sheet with no defect was searched for a pair of holes or of electrons that traps itself, from joined atoms and broken bonds, and in HSE06 for a single carrier, from a few distortions. A positive depth means that they are lower trapped than in the band, and a negative one that the state is metastable. No barrier to trapping was calculated, and none of this was checked against a measurement.", "states": [{"carriers": "an electron", "structure_in_HSE06": "No bond is made or broken. The largest moment is 0.78 μB, on Mo.", "transition": "(0/-1)", "below_the_conduction_band_eV": {"HSE06": -0.06, "screened hybrid": 0.02}}, {"carriers": "two electrons", "structure_in_HSE06": "No bond is made or broken. The largest moment is 0.80 μB, on Mo.", "transition": "(0/-2)", "below_the_conduction_band_eV": {"HSE06": -0.33, "screened hybrid": -0.24}}]}, "formation_energy_eV_per_formula_unit": {"HSE06": -1.0, "r²SCAN+rVV10": -0.66, "rev-vdW-DF2": -0.53}}, "formation_energy_when_neutral_eV": {"caution": "Some of these results are doubtful; see the notes after them.", "from hcp Sc": {"HSE06": 2.3, "r²SCAN+rVV10": 2.29, "rev-vdW-DF2": 2.38}, "notes_on_the_results": {"caution": ["At the charge 0, r²SCAN+rVV10 has another shape or spin than HSE06, and rev-vdW-DF2 starts from that. At the charge 0 the same atoms were 0.8 eV lower as another defect, in HSE06, which isn't counted."]}}, "energy_released_as_the_free_neutral_atom_joins_the_sheet_eV": {"HSE06": 1.24, "r²SCAN+rVV10": 1.87, "rev-vdW-DF2": 1.74}, "charge_with_the_Fermi_level_at_mid_gap": {"HSE06": "+1 or 0", "screened hybrid": "+1", "r²SCAN+rVV10": "+1", "rev-vdW-DF2": "+1 or 0"}, "charges_stable_within_the_gap": {"HSE06": [2, 1, 0, -1], "screened hybrid": [2, 1, 0, -1]}, "charge_transition_levels": [{"transition": "(+2/+1)", "from_the_vacuum_eV": {"HSE06": -4.97, "screened hybrid": -5.11, "r²SCAN+rVV10": -5.16, "rev-vdW-DF2": -5.21, "r²SCAN+rVV10 with spin–orbit coupling": -5.14}, "above_the_valence_band_eV": {"HSE06": 0.24, "screened hybrid": 0.29, "r²SCAN+rVV10": -0.09, "rev-vdW-DF2": -0.13, "r²SCAN+rVV10 with spin–orbit coupling": -0.2}, "below_the_conduction_band_eV": {"HSE06": 1.33, "screened hybrid": 1.61, "r²SCAN+rVV10": 1.26, "rev-vdW-DF2": 1.24, "r²SCAN+rVV10 with spin–orbit coupling": 1.24}}, {"transition": "(+1/0)", "caution": "Some of these results are doubtful; see the notes after them.", "from_the_vacuum_eV": {"HSE06": -4.33, "screened hybrid": -4.06, "r²SCAN+rVV10": -4.31, "rev-vdW-DF2": -4.46, "r²SCAN+rVV10 with spin–orbit coupling": -4.3}, "above_the_valence_band_eV": {"HSE06": 0.88, "screened hybrid": 1.34, "r²SCAN+rVV10": 0.76, "rev-vdW-DF2": 0.62, "r²SCAN+rVV10 with spin–orbit coupling": 0.65}, "below_the_conduction_band_eV": {"HSE06": 0.69, "screened hybrid": 0.57, "r²SCAN+rVV10": 0.41, "rev-vdW-DF2": 0.49, "r²SCAN+rVV10 with spin–orbit coupling": 0.39}, "notes_on_the_results": {"caution": ["At the charge 0, r²SCAN+rVV10 has another shape or spin than HSE06, and rev-vdW-DF2 starts from that. At the charge 0 the same atoms were 0.8 eV lower as another defect, in HSE06, which isn't counted."]}}, {"transition": "(0/-1)", "caution": "Some of these results are doubtful; see the notes after them.", "from_the_vacuum_eV": {"HSE06": -3.72, "screened hybrid": -3.75, "r²SCAN+rVV10": -3.69, "r²SCAN+rVV10 with spin–orbit coupling": -3.67}, "above_the_valence_band_eV": {"HSE06": 1.5, "screened hybrid": 1.65, "r²SCAN+rVV10": 1.39, "r²SCAN+rVV10 with spin–orbit coupling": 1.27}, "below_the_conduction_band_eV": {"HSE06": 0.07, "screened hybrid": 0.26, "r²SCAN+rVV10": -0.22, "r²SCAN+rVV10 with spin–orbit coupling": -0.24}, "notes_on_the_results": {"caution": ["In HSE06 the perfect sheet's own level for trapped electrons is deeper than this one or within 0.2 eV of it, so in this step the defect holds them little better, if at all. At the charge 0, r²SCAN+rVV10 has another shape or spin than HSE06, and rev-vdW-DF2 starts from that. At the charge -1, r²SCAN+rVV10 has another shape or spin than HSE06, and rev-vdW-DF2 starts from that. At the charge 0 the same atoms were 0.8 eV lower as another defect, in HSE06, which isn't counted."]}}], "agreement_of_the_methods": "HSE06, r²SCAN+rVV10 and rev-vdW-DF2 agree on the sign of the formation energy from the elements, and span 0.09 eV, or 4% of the largest. HSE06, screened hybrid, r²SCAN+rVV10 and rev-vdW-DF2 agree on its charge at mid-gap, though a level lies close to there. From the vacuum, the 4 functionals' (+2/+1) levels span 0.24 eV, or 15% of HSE06's gap. From the vacuum, the 4 functionals' (+1/0) levels span 0.40 eV, or 25% of HSE06's gap. From the vacuum, the 3 functionals' (0/-1) levels span 0.06 eV, or 4% of HSE06's gap.", "states": [{"charge": 2, "method": "HSE06", "net_spin_μB": 1, "structure": "One Sc lies 1.83 Å beyond the sheet's outer plane of atoms, in line with a site of Mo along the normal, with 3 Te at 2.80 and 2.82 (×2) Å and 1 Mo at 3.57 Å.", "largest_moments_μB": ["Sc 0.88"], "Bader_charges_e": ["Sc +1.39"], "one_electron_levels_in_the_gap_eV": {"HSE06": ["1.26: up, empty, 43% on Mo, 29% on Sc, 28% on Te", "1.31: up, empty, 39% on Sc, 37% on Mo, 25% on Te", "1.48: up, empty, 48% on Mo, 27% on Te, 25% on Sc", "1.54: up, empty, 47% on Mo, 34% on Te, 19% on Sc", "1.37: down, empty, 60% on Mo, 25% on Te, 15% on Sc", "1.46: down, empty, 48% on Mo, 29% on Te, 23% on Sc", "1.57: down, empty, 51% on Mo, 35% on Te, 14% on Sc"], "r²SCAN+rVV10 with spin–orbit coupling": ["0.62: empty", "0.78: empty", "0.86 (×2): empty", "0.91: empty", "1.00 (×2): empty", "1.02: empty"]}, "charge_correction_eV": 3.06, "nearest_atoms": ["Sc 0.00 0.00 3.66", "Te 1.81 -1.04 1.80", "Te -1.84 -1.05 1.81", "Te -0.01 2.12 1.80", "Mo -0.02 0.01 0.10"]}, {"charge": 1, "method": "HSE06", "net_spin_μB": 2, "structure": "One Sc lies 1.87 Å beyond the sheet's outer plane of atoms, in line with a site of Mo along the normal, with 3 Te at 2.81 Å and 1 Mo at 3.64 Å.", "largest_moments_μB": ["Sc 1.29", "Mo 0.11", "Mo 0.11", "Mo 0.11", "Mo 0.11", "Mo 0.11", "Mo 0.11"], "Bader_charges_e": ["Sc +1.17"], "one_electron_levels_in_the_gap_eV": {"HSE06": ["0.72 (×2): up, filled, 60% on Sc, 22% on Mo, 18% on Te", "1.47: up, empty, 57% on Mo, 26% on Te, 17% on Sc"], "r²SCAN+rVV10 with spin–orbit coupling": ["0.58 (×2): filled", "0.96: empty"]}, "charge_correction_eV": 0.84, "nearest_atoms": ["Sc 0.00 0.00 3.68", "Te 0.00 2.08 1.78", "Te 1.80 -1.04 1.78", "Te -1.80 -1.04 1.78", "Mo 0.00 0.00 0.03"], "next_states_found": [{"higher_by_eV": {"HSE06": 0.61}, "net_spin_μB": 0, "structure": "One Sc lies 1.43 Å beyond the sheet's outer plane of atoms, in line with a site of Mo along the normal, with 3 Te at 2.68 and 2.70 (×2) Å and 1 Mo at 3.02 Å."}]}, {"charge": 0, "method": "HSE06", "net_spin_μB": 1, "structure": "One Sc lies 1.69 Å beyond the sheet's outer plane of atoms, in line with a site of Mo along the normal, with 3 Te at 2.77 (×2) and 2.79 Å and 1 Mo at 3.43 Å.", "largest_moments_μB": ["Mo 0.90", "Sc 0.85", "Mo -0.82", "Mo 0.77", "Mo -0.52", "Mo -0.51", "Mo 0.14"], "Bader_charges_e": ["Sc +1.33"], "one_electron_levels_in_the_gap_eV": {"HSE06": ["0.11: up, filled, 68% on Mo, 27% on Te", "0.49: up, filled, 68% on Mo, 30% on Te", "1.36: up, empty, 41% on Sc, 33% on Mo, 26% on Te", "1.47: up, empty, 57% on Mo, 22% on Te, 21% on Sc", "0.11: down, filled, 71% on Mo, 29% on Te", "0.55: down, filled, 69% on Mo, 28% on Te", "1.49: down, empty, 52% on Mo, 30% on Te, 18% on Sc"], "r²SCAN+rVV10 with spin–orbit coupling": ["0.71 (×2): filled", "0.85: filled"]}, "nearest_atoms": ["Sc 0.00 0.00 3.52", "Te 0.00 2.12 1.73", "Te 1.83 -1.03 1.70", "Te -1.97 -1.08 1.87", "Mo -0.21 -0.08 0.10"], "next_states_found": [{"higher_by_eV": {"HSE06": 0.03}, "net_spin_μB": 3, "structure": "One Sc lies 1.84 Å beyond the sheet's outer plane of atoms, in line with a site of Mo along the normal, with 3 Te at 2.79 and 2.83 (×2) Å and 1 Mo at 3.61 Å. Its moments are opposed (a broken-symmetry state), so this isn't a true gap between multiplets."}]}, {"charge": -1, "method": "HSE06", "net_spin_μB": 2, "structure": "One Sc lies 1.89 Å beyond the sheet's outer plane of atoms, in line with a site of Mo along the normal, with 3 Te at 2.84, 2.87 and 2.94 Å and 1 Mo at 3.64 Å.", "largest_moments_μB": ["Sc 1.49", "Mo -0.94", "Mo 0.94", "Mo -0.81", "Mo 0.61", "Mo 0.52", "Mo 0.18"], "Bader_charges_e": ["Sc +0.89"], "one_electron_levels_in_the_gap_eV": {"HSE06": ["0.13: up, filled, 62% on Mo, 27% on Te, 11% on Sc", "0.28: up, filled, 63% on Sc, 21% on Mo, 16% on Te", "0.60: up, filled, 68% on Mo, 28% on Te", "1.02: up, filled, 60% on Sc, 21% on Mo, 19% on Te", "0.18: down, filled, 70% on Mo, 30% on Te", "0.56: down, filled, 69% on Mo, 30% on Te"], "r²SCAN+rVV10 with spin–orbit coupling": ["0.17: filled", "0.58: filled", "0.64: filled", "0.68: filled", "0.75: filled"]}, "charge_correction_eV": 0.62, "nearest_atoms": ["Sc 0.00 0.00 3.72", "Te -0.08 2.04 1.74", "Te 1.72 -1.07 1.69", "Te -2.03 -1.13 1.92", "Mo -0.30 -0.14 0.09"], "next_states_found": [{"higher_by_eV": {"HSE06": 0.01}, "net_spin_μB": 0, "structure": "One Sc lies 1.93 Å beyond the sheet's outer plane of atoms, in line with a site of Mo along the normal, with 3 Te at 2.89 (×2) and 2.91 Å and 1 Mo at 3.68 Å. Its moments are opposed (a broken-symmetry state), so this isn't a true gap between multiplets."}, {"higher_by_eV": {"HSE06": 0.01}, "net_spin_μB": 4, "structure": "One Sc lies 1.90 Å beyond the sheet's outer plane of atoms, in line with a site of Mo along the normal, with 3 Te at 2.87 (×2) and 2.93 Å and 1 Mo at 3.65 Å. Its moments are opposed (a broken-symmetry state), so this isn't a true gap between multiplets."}]}], "lowest_neutral_shapes_of_the_search": [{"method": "r²SCAN+rVV10, roughly, in the small cell", "above_the_lowest_eV": 0.0, "net_spin_μB": 3, "structure": "One Sc lies 1.94 Å beyond the sheet's outer plane of atoms, in line with a site of Mo along the normal, with 3 Te at 2.85 (×2) and 2.87 Å and 1 Mo at 3.70 Å."}, {"method": "r²SCAN+rVV10, roughly, in the small cell", "above_the_lowest_eV": 0.08, "net_spin_μB": 1, "structure": "One Sc lies 1.82 Å beyond the sheet's outer plane of atoms, in line with a site of Mo along the normal, with 3 Te at 2.79 and 2.83 (×2) Å and 1 Mo at 3.59 Å."}, {"method": "r²SCAN+rVV10, roughly, in the small cell", "above_the_lowest_eV": 0.14, "net_spin_μB": 3, "structure": "One Sc lies 1.65 Å beyond the sheet's outer plane of atoms, in line with a site of Mo along the normal, with 3 Te at 2.72 and 2.75 (×2) Å and 1 Mo at 3.33 Å."}, {"method": "r²SCAN+rVV10, roughly, in the small cell", "above_the_lowest_eV": 0.31, "net_spin_μB": 3, "structure": "One Sc lies 2.05 Å beyond the sheet's outer plane of atoms, in a hollow, with 3 Te at 2.90 (×2) and 2.93 Å."}], "the_same_neutral_atoms_as_another_defect": {"lower_by_eV": {"HSE06": 0.85, "r²SCAN+rVV10": 0.81}, "method": "HSE06", "net_spin_μB": 1, "structure": "One Te lies 3.02 Å beyond the sheet's outer plane of atoms, in line with a site of Te along the normal, with 1 Sc at 2.57 Å. One Sc lies 0.48 Å outwards and 0.09 Å sideways from a site of Te, with 7 Te at 2.57, 3.34 (×2), 3.44 (×2) and 3.48 (×2) Å and 3 Mo at 3.04 (×2) and 3.07 Å."}, "run_times": ["r²SCAN+rVV10 single point in our DFT code (36 atoms): 14 s on 4 vCPUs (AMD EPYC).", "r²SCAN+rVV10 rough relaxations of the search, up to eight in turn, in our DFT code, 21 runs (37 atoms): 195 to 21,056 s each on 4 vCPUs (AMD EPYC, Intel Xeon).", "relaxations with a learned potential, and not DFT (37 atoms): 10 s on one shared H100.", "relaxations with the learned potential PET-MAD, and not DFT (37 atoms): 69 s on 16 vCPUs (Intel Xeon).", "r²SCAN+rVV10 single point in our DFT code, 7 runs (108 to 109 atoms): 43 to 559 s each on 16 vCPUs (AMD EPYC, Intel Xeon, Intel Xeon 6975P-C).", "r²SCAN+rVV10 relaxation in our DFT code, 17 runs (109 atoms): 347 to 2,429 s each on 16 vCPUs (AMD EPYC, AMD EPYC 9755, Intel Xeon).", "HSE06 single point in our DFT code (108 atoms): 14 s on one H100.", "HSE06 relaxation in our DFT code, 18 runs (109 atoms): 20 to 122 s each on one H100.", "r²SCAN+rVV10 search for a lower electronic state in our DFT code, 6 runs (109 atoms): 370 to 1,338 s each on 16 vCPUs (AMD EPYC, Intel Xeon, Intel Xeon 6975P-C).", "HSE06 search for a lower electronic state in our DFT code, 6 runs (109 atoms): 51 to 120 s each on one H100.", "screened hybrid single point in our DFT code (108 atoms): 31 s on one H200.", "screened hybrid single point with a search for a lower electronic state in our DFT code, 5 runs (109 atoms): 157 to 287 s each on one H100.", "rev-vdW-DF2 single point in our DFT code (108 atoms): 26 s on 16 vCPUs (AMD EPYC).", "rev-vdW-DF2 relaxation with a search for a lower electronic state in our DFT code, 5 runs (109 atoms): 241 to 1,487 s each on 16 vCPUs (Intel Xeon).", "r²SCAN+rVV10 spin–orbit single point in our DFT code (108 atoms): 15 s on one H200.", "r²SCAN+rVV10 spin–orbit single point with a search for a lower electronic state in our DFT code, 5 runs (109 atoms): 49 to 116 s each on one H100."]}